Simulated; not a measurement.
{"step": "Ru(dmpd)2* → Ru(CH3C(CH)CHC(CH2)CH3)(dmpd)* + H*", "covered_by": "dmpd*, 1 in the cell, or 0.6 a nm²", "abbreviations": {"dmpd": "2,4-dimethylpentadienyl, C7H11"}, "face": "Ru(0001)", "about": "Part of a network of reactions for the thermal atomic layer deposition of Ru on itself. The slab was cut from the crystal at rev-vdW-DF2's lattice (a = 2.711, c = 4.276 Å), and is 6.4 Å thick, with its lowest 50% of atoms held. In rev-vdW-DF2's tests of this slab with Cl, CO and an adatom, a finer k-mesh than the energies' moved an energy of adsorption by up to 0.01 eV (0.5%), a wider cell (where the site was the same) by 0.01 eV (0.6%), and more held layers by 0.07 eV (3.3%), where the percentages are of those energies' mean size.", "method": "Plane-wave PAW DFT in our DFT code. rev-vdW-DF2 made the structures and vibrations, from starts that learned potentials proposed, and r²SCAN+rVV10, optB88-vdW and RPBE are single points on those structures. optB88-vdW is close kin to rev-vdW-DF2, so their agreement shows little. RPBE has no dispersion, so it binds large fragments too weakly, to the slab and to each other. A star marks what is adsorbed. Energies are electronic, with no zero-point energy unless they say so. PET-MAD ran with D3 dispersion. The slab is Ru100, with its lowest 50 atoms held, in a cell of 1.59 nm² by 27.5 Å, with a dipole correction. Its k-mesh is 2×2 shifted for structures and 3×3 shifted for energies, which are extrapolated from a Gaussian smearing of 0.2 eV. Each energy had a search for lower electronic states. rev-vdW-DF2's also tested for a magnet, and the other methods have spin only where it found one. In a bond or a structure the slab's atoms are marked (s) and the layer's (l), and z is from the slab's highest atom under the layer alone. Atoms count as bonded within 1.22 times the sum of their covalent radii plus 0.1 Å, and hollows of different stacking aren't told apart. Wavenumbers are with the slab held still, so by the reduced mass the stretch of a bond to one of its atoms is too low, by up to about half where that atom is much the lighter. The layer is held still too, so the stretch of a heavy atom's bond to one of its light atoms can be several times too low. The layer's copies are spectators, and whatever the equation names is added to them. Every structure has that same count, which stay whole on the slab but are arranged anew, and its energy is taken against the layer alone, as its own search arranged it, which needn't be the lowest way. What is added can squeeze the spectators into the rest of a small cell, which can cost more than on a wide face at this coverage. Only a metal atom that is added, bare or in a complex, may bond to spectators, and not if one of its ligands is their like. Any other bond to one counts as another species, and so as another step. Whether such a layer would form, or last at a process's temperature, isn't tested here. Each reactant and product is at its lowest found, in a cell of its own with the whole layer. But Ru(dmpd)2* was sought by landing the free molecule, so a lower form may lie behind a barrier. A path may pass through such a form, and the values still count from the given one.", "the_layer_alone_in_rev-vdW-DF2": {"copies_by_their_bonds": {"C to 1 Ru (×3); C to 3 Ru (×2); H to 1 Ru": 1}}, "search": "The learned potential PET-MAD began 18 scans and 40 guesses with the bonds half made, tried tops in 64 further arrangements of the spectators, and refined the lowest. A further search put DFT's top on the clean face among the spectators. Another search began from a low pose of Ru(dmpd)2* that DFT had relaxed. DFT tried only the lowest few paths, and a lower one may exist. Moves between sites, of the spectators too, are taken to be faster than the step.", "known_errors": ["Against 15 barriers of small molecules on Ru, Rh, Ir and NiAl, derived from measurements (three are those of functionals that match molecular beams, one of them RPBE), the mean absolute error was 0.41 eV (46% of the mean size) in rev-vdW-DF2, 0.50 (55%) in r²SCAN+rVV10, 0.35 (39%) in optB88-vdW and 0.16 (18%) in RPBE. On average rev-vdW-DF2 put the 7 from the gas 0.56 eV (77%) too low, the 5 splittings on the surface 0.29 eV (31%) too low and the 3 recombinations 0.28 eV (22%) too high. In rev-vdW-DF2, 29 differences between them of over 0.2 eV (0.87 on average) were 58% off, and 86% had the right sign. So rev-vdW-DF2 missed our pass mark (0.2 eV and 25%, with differences under 50% off and 85% right in sign). RPBE met it. Trends between faces are barely tested. No measured case had a halogen, a precursor or a large ligand, or was on Mo or a silicide.", "In all 26 whole reactions that were checked against tabulated enthalpies (of metal halides, carbonyls and RuO₄), all four methods put the way from the gaseous precursor to the film too far uphill, by a mean 1.6 to 1.9 eV a molecule (47% to 57% of the mean size). Their spread doesn't show this error, and how it's shared among the steps is unknown.", "That check is of clean faces. Among spectators only two values were checked, water's binding among O on Ru and CO's barrier to burning among O on Rh (with 0.44 of a layer, against the measured 0.5), and the mean absolute error was 0.18 eV (20% of the mean size) in rev-vdW-DF2, 0.33 (37%) in r²SCAN+rVV10, 0.18 (21%) in optB88-vdW and 0.27 (30%) in RPBE. These are too few for a pass.", "A lower arrangement may exist. A fragment that is no step's reactant has seldom had such a start.", "Of 161 random states and tops on covered faces, a search twice as long from another seed found one lower by over 0.1 eV for 29 (18%), by 1.12 eV at most, and only a higher one for 25. It found one for 1 of the 2 that had none.", "In 14 random cases with no spin in the narrower cells, VASP's r²SCAN+rVV10 gave the saddles' heights over their two ends within 0.008 eV of this program's on average (1.0% of their mean size), and 0.04 eV at worst."], "outcome": "The top is a saddle that was converged on DFT's forces, with a negative curvature along its mode. DFT relaxations from its two sides gave the structures before and after it. Those could stop at 0.05 eV/Å, so either may be a shelf and no true minimum.", "top_above_the_reactants_eV": {"covered": {"rev-vdW-DF2": 0.2, "r²SCAN+rVV10": 0.21, "optB88-vdW": 0.26, "RPBE": 0.31, "range": "0.11 eV, 45% of their mean size (0.06 eV without RPBE)"}, "clean": {"rev-vdW-DF2": 0.23, "r²SCAN+rVV10": 0.25, "optB88-vdW": 0.29, "RPBE": 0.35}}, "top_above_the_free_molecule_eV": {"covered": {"rev-vdW-DF2": -1.03, "r²SCAN+rVV10": -1.5, "optB88-vdW": -1.01, "RPBE": 1.73, "range": "3.23 eV, 245% of their mean size (0.49 eV without RPBE)", "signs": "differ, but only by RPBE's"}, "clean": {"rev-vdW-DF2": -1.23, "r²SCAN+rVV10": -1.71, "optB88-vdW": -1.13, "RPBE": 1.31}}, "rise_of_the_top_from_the_clean_face_eV": {"rev-vdW-DF2": 0.19, "r²SCAN+rVV10": 0.21, "optB88-vdW": 0.12, "RPBE": 0.43, "range": "0.31 eV, 131% of their mean size (0.09 eV without RPBE)", "signs": "agree"}, "rates": {"about": "By transition-state theory, at kT/h over the highest in free energy of the top and the two sides, with no tunnelling, diffusion or count of equivalent paths. Where two fragments meet, a constant is per site, and is to be multiplied by both coverages. The adsorbate's atoms vibrate harmonically on a rigid slab, with imaginary modes and those under 50 cm⁻¹ raised to that, which understates the entropy of what is loosely bound. They leave out the layer's own vibrations and the entropy of its arrangements. The products apart have no energy here, so no rise to them is counted.", "°C": [200, 300, 400], "forward": {"rev-vdW-DF2_zero_point_change_to_the_top_eV": -0.14, "rev-vdW-DF2_prefactor_over_the_top_at_300_°C_per_s": "1.2e+13", "log10_rate_constant_per_s": {"rev-vdW-DF2": [12.4, 12.6, 12.7], "r²SCAN+rVV10": [12.3, 12.5, 12.7], "optB88-vdW": [11.8, 12.1, 12.3], "RPBE": [11.2, 11.6, 11.9], "range": [1.2, 1.0, 0.8], "range_without_RPBE": [0.6, 0.5, 0.4]}}, "from_the_gas": {"about": "Of an ideal gas that is trapped at every collision, and then either leaves or takes this step, on 15 sites a nm². It assumes a free way to where the path begins, which may be a ready hole in the layer, so the real chance may be orders of magnitude lower.", "collisions_per_site_and_s_at_10_Pa": [4700.0, 4300.0, 4000.0], "log10_chance_per_collision_if_the_way_in_is_free": {"rev-vdW-DF2": [0.0, 0.0, 0.0], "r²SCAN+rVV10": [0.0, 0.0, 0.0], "optB88-vdW": [0.0, 0.0, 0.0], "RPBE": [-20.9, -18.0, -15.9], "range": [20.9, 18.0, 15.9], "range_without_RPBE": [0.0, 0.0, 0.0]}}}, "in_rev-vdW-DF2": {"apart": {"Ru(dmpd)2*": "C to 1 Ru (×2); C to 3 Ru; H to 1 Ru"}, "along_the_path": {"before": {"eV_against_the_top_on_the_structures_mesh": -0.2, "parting_C31–H32_Å": 1.17, "bonded": "C to 1 Ru (×2); C to 3 Ru; H to 1 Ru"}, "top": {"eV_against_the_top_on_the_structures_mesh": 0.0, "parting_C31–H32_Å": 1.54, "bonded": "C to 1 Ru (×2); C to 3 Ru; H to 1 Ru (×2)"}, "after": {"eV_against_the_top_on_the_structures_mesh": -0.85, "parting_C31–H32_Å": 3.16, "bonded": "C to 1 Ru (×2); C to 3 Ru; H to 3 Ru; H to 1 Ru"}}, "at_the_top": {"bonds_to_the_slab_Å": {"C20–Ru(s)": [2.27], "C30–Ru(s)": [2.36], "C31–Ru(s)": [2.11, 2.12, 2.24], "H32–Ru(s)": [1.74], "H33–Ru(s)": [1.89]}, "own_bonds_Å": {"Ru1–C2": 2.16, "Ru1–C5": 2.17, "C2–C5": 1.43, "C5–C6": 1.51, "Ru1–C10": 2.21, "C5–C10": 1.44, "Ru1–C12": 2.18, "C10–C12": 1.43, "Ru1–C13": 2.11, "C12–C13": 1.44, "C12–C16": 1.5, "Ru1–C20": 2.36, "Ru1–C23": 2.23, "C20–C23": 1.44, "C23–C24": 1.5, "Ru1–C28": 2.2, "C23–C28": 1.41, "Ru1–C30": 2.51, "C28–C30": 1.46, "C30–C31": 1.49, "C31–H33": 1.18, "C30–C34": 1.53}, "bader_charge_e": -0.34, "bader_charges_e": {"Ru1": 0.69, "C2": -0.11, "C5": -0.07, "C6": 0.02, "C10": -0.1, "C12": -0.06, "C13": -0.1, "C16": 0.02, "C20": -0.27, "C23": -0.06, "C24": 0.03, "C28": -0.11, "C30": -0.12, "C31": -0.38, "C34": 0.01}, "work_function_eV": {"the_layer_alone": 4.45, "with_it": 3.66}, "wavenumbers_cm-1": "774i 39 43 49 61 75 98 109 130 149 163 174 180 185 201 209 228 238 255 270 272 309 327 369 387 391 407 411 417 436 443 461 470 504 521 539 551 592 615 668 774 815 820 840 845 853 865 870 905 919 940 964 969 973 985 988 993 996 1009 1011 1020 1046 1048 1098 1179 1182 1239 1268 1315 1327 1338 1343 1354 1355 1359 1364 1379 1380 1412 1416 1418 1419 1420 1430 1435 1439 1445 1469 1474 1480 2132 2598 2894 2895 2910 2919 2960 2967 2975 2983 2991 2994 2998 3001 3009 3022 3025 3029 3033 3073 3099", "to_the_nearest_spectators_Å": ["C24–H(l) 2.72"], "structure_Å": "Ru1 0.00 0.00 3.69; C2 -0.88 -0.91 5.44; H3 -0.42 -0.51 6.34; H4 -1.01 -2.00 5.48; C5 -1.90 -0.20 4.73; C6 -3.10 -0.92 4.18; H7 -2.89 -1.99 4.02; H8 -3.93 -0.87 4.92; H9 -3.47 -0.49 3.24; C10 -1.74 1.18 4.37; H11 -2.52 1.60 3.73; C12 -0.55 1.95 4.49; C13 0.62 1.41 5.14; H14 0.58 1.02 6.16; H15 1.55 1.95 4.94; C16 -0.48 3.26 3.76; H17 -1.15 3.28 2.89; H18 -0.76 4.08 4.44; H19 0.54 3.46 3.41; C20 1.69 0.64 2.18; H21 0.61 0.83 1.89; H22 2.21 1.57 2.46; C23 2.05 -0.50 2.97; C24 3.35 -0.44 3.73; H25 3.43 0.50 4.30; H26 4.19 -0.45 3.01; H27 3.46 -1.29 4.42; C28 1.26 -1.68 3.03; H29 1.64 -2.45 3.70; C30 0.05 -2.10 2.32; C31 -0.87 -1.37 1.42; H32 -1.07 0.13 1.72; H33 -1.95 -1.73 1.72; C34 -0.49 -3.40 2.90; H35 -1.38 -3.75 2.34; H36 -0.77 -3.28 3.96; H37 0.26 -4.20 2.83; Ru(s) 1.80 0.22 -0.05; Ru(s) 0.43 -2.22 -0.01; Ru(s) -2.33 -2.18 -0.08; Ru(s) -0.96 0.20 -0.01; H(l) 3.72 -2.64 2.18"}}, "notes": ["In RPBE the reactant lies above the free molecule at this structure, so barriers and rates from that state mean little there."], "doubts": ["The barrier to getting through the layer from the gas has no estimate here, and may be what limits this step."], "run_times": ["a search for a fragment's layers with the learned potential PET-MAD (244 atoms): 5,777 s on 16 vCPUs (AMD EPYC).", "anneals by molecular dynamics, and relaxations with a learned potential, and not DFT (118 atoms): 135 s on one shared H100.", "relaxations with a learned potential, and not DFT (118 atoms): 2 s on one shared H100.", "rev-vdW-DF2 relaxation of a slab in our DFT code, 5 runs (118 atoms): 189 to 441 s each on 16 vCPUs (AMD EPYC).", "rev-vdW-DF2 single point on a slab in our DFT code, with a search for lower electronic states, 3 runs (118 to 155 atoms): 143 to 1,132 s each on 16 vCPUs (AMD EPYC, Intel Xeon).", "a search for a fragment's poses with the learned potential PET-MAD (137 atoms): 585 s on 16 vCPUs (AMD EPYC).", "a search for a step's saddles with the learned potential PET-MAD, 4 runs (137 to 155 atoms): 713 to 2,595 s each on 16 vCPUs (AMD EPYC, Intel Xeon).", "a search for a fragment's poses among spectators with the learned potential PET-MAD (155 atoms): 978 s on 16 vCPUs (Intel Xeon).", "rev-vdW-DF2 search for a saddle and its ends in our DFT code, with the learned potential PET-MAD choosing the steps, 4 runs (155 atoms): 2,313 to 4,907 s each on 16 vCPUs (Intel Xeon).", "r²SCAN+rVV10 single point on a slab in our DFT code, with a search for lower electronic states, 2 runs (118 to 155 atoms): 370 to 673 s each on 16 vCPUs (AMD EPYC, Intel Xeon).", "optB88-vdW single point on a slab in our DFT code, with a search for lower electronic states, 2 runs (118 to 155 atoms): 124 to 143 s each on 16 vCPUs (AMD EPYC).", "RPBE single point on a slab in our DFT code, with a search for lower electronic states, 2 runs (118 to 155 atoms): 78 to 123 s each on 16 vCPUs (AMD EPYC).", "rev-vdW-DF2 force constants of an adsorbate by finite differences in our DFT code, 7 runs (155 atoms): 1,258 to 3,305 s each on 16 vCPUs (AMD EPYC, Intel Xeon)."]}